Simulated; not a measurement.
{"formula": "K3CrS3", "space_group": "C2/m", "property": "Bader charges", "method": {"name": "r²SCAN+rVV10, with Bader's analysis of the density", "program": "our DFT code", "known_error": "In our tests on over 100 crystals, our DFT code's and VASP's mean charges of an element differed by 0.01 e in the median, and by about 0.3 e at most, in perchlorates, where our DFT code's match a calculation with all the electrons."}, "notes": ["Sites are numbered by element in the order of the structure's list, and are given only where an element's atoms differ by 0.05 e or more.", "A Bader charge is not an oxidation state: in a salt it's usually smaller, and in an alloy it also counts how the atoms share the space.", "Our own script averages the atoms' charges, and gives any maximum of the density on a bond between two like atoms of a non-metal or metalloid to those atoms.", "The remaining notes are on the crystal's structure and ground state.", "Without a U, the gap in r²SCAN+rVV10 of a compound with moments on an open d shell can be several times too narrow.", "r²SCAN+rVV10 can choose the wrong magnetic order, or give one to a crystal that really has none."], "caution": "The crystal's structure or ground state is in some doubt; see the notes after the results.", "values": {"mean_charges_e": {"K": 0.81, "Cr": 1.29, "S": -1.24}, "charges_of_unlike_sites_e": {"S1": -1.18, "S2": -1.26}, "mean_basin_volumes_Å3": {"K": 22.3, "Cr": 12.1, "S": 37.9}}, "structure": {"cell": {"a": 8.381, "b": 12.487, "c": 7.584, "beta": 101.99}, "sites": [["K", "4g", 0, 0.1773, 0], ["K", "4h", 0, 0.2612, 0.5], ["K", "4i", 0.3898, 0, 0.1401], ["Cr", "4i", 0.1587, 0, 0.641], ["S", "4i", 0.1095, 0, 0.3321], ["S", "8j", 0.2078, 0.3561, 0.2231]], "relaxed_in": "r²SCAN+rVV10", "starting_structure": "a calculated one from the Alexandria database"}, "ground_state": {"method": "r²SCAN+rVV10", "program": "our DFT code", "energy_above_hull_meV_per_atom": 49, "magnetic_order": "antiferromagnetic", "kind_of_order_is_decided_in_this_method": false}, "notes_on_the_results": {"notes": ["The remaining notes are on the crystal's structure and ground state.", "The magnetic order is undecided, since the lowest states are too close to rank with confidence.", "The gap depends on the order: in r²SCAN+rVV10 and on the same k-points, another state, with a net moment of 3.0 μB per formula unit, has a gap that is 0.19 eV narrower."]}, "run_times": {"this_property": ["Our DFT code, r²SCAN+rVV10 single point with Bader charges (28 atoms, 54 k-points, spin-polarised): 1.7 min on 16 vCPUs (Intel Xeon)."]}}